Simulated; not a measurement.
{"formula": "FeSi2", "space_group": "Cmce", "property": "point defect", "of": {"defect": "Al on Si's site", "site": ["Si", "16g", 0.1267, 0.0444, 0.727]}, "method": {"name": "DD-RSH-CAM supercell at one k-point, with the atoms relaxed from where r²SCAN left them after a search in PBEsol, and corrected for its size, with r²SCAN's changes of energy in a larger supercell of 144 atoms", "program": "VASP 6.6.1, with our DFT code for the band gap and the permittivities, and pydefect 0.10.1 for the correction", "known_error": "Four deep acceptors' levels were 0.4 to 1.2 eV deeper than measured; those tests had no larger supercell and no relaxation in the hybrid."}, "notes": ["The remaining notes are on the crystal's structure and ground state.", "In an intermetallic compound, boride, carbide or silicide of a transition metal, the gap in r²SCAN can be too wide as well as too narrow."], "caution": "Some of these results are doubtful; see the notes after them.", "values": {"host_band_gap_eV": 1.5, "stable_charges": null, "transition_levels": null}, "structure": {"cell": {"a": 9.815, "b": 7.704, "c": 7.755}, "sites": [["Fe", "8d", 0.2168, 0, 0], ["Fe", "8f", 0, 0.1932, 0.1878], ["Si", "16g", 0.1267, 0.0444, 0.727], ["Si", "16g", 0.1282, 0.2265, 0.4506]], "relaxed_in": "r²SCAN", "starting_structure": "a measured one from the Crystallography Open Database"}, "ground_state": {"method": "r²SCAN", "program": "our DFT code", "energy_above_hull_meV_per_atom": 0, "magnetic_order": "none"}, "notes_on_the_results": {"notes": ["Charges from +1 to −1 were calculated, in a supercell of 72 atoms whose images lie 9.8 Å apart. There, at one mean-value k-point, away from Γ, VASP relaxed 22 defect structures with PBEsol, and then, with r²SCAN, the best at each charge that the defect held. A relaxation stops, often at its first step in the second functional, once it is predicted to gain under 4 meV more in the first or 8 meV in the second, and that gain is counted. One that runs out of steps may have up to 50 meV left. The size correction (after Kumagai and Oba) uses a static permittivity of 38 to 40 by axis. Each of two sites of Si had its own search through the charges. The numbers here are for the site Si1, on which the defect costs least in r²SCAN, to within 0.05 eV, at a charge of 0.", "VASP then relaxed the perfect cell and two of the defect's structures in DD-RSH-CAM, on the same lattice. The perfect cell's atoms moved by up to 0.04 Å, which gained 0.20 eV, and the defect's structures were given the same moves beforehand. The valence-band top is the perfect cell's highest level, moved by r²SCAN's step from its k-point to the true top. The gap of 1.50 eV is DD-RSH-CAM's by our DFT code on r²SCAN's structure, plus the 0.03 eV by which relaxing widened it at the cell's k-point. DD-RSH-CAM's share of exact exchange falls from 100% at short range to 5% at long range, which is the inverse of the crystal's electronic permittivity, and is half way between at 0.3 Å. Where a band edge is made of d levels whose shell isn't full, DD-RSH-CAM's gap can be far too wide: by 1 to 3 eV in the monoxides from MnO to NiO (Liu et al., 2020, J. Phys.: Condens. Matter 32, 015502). In our tests it is 0.7 eV too wide in TiO₂, whose shell is empty, and in LiCoO₂, whose cobalt has no moment, it is 6.5 eV where HSE06 gives 4.2.", "With r²SCAN, VASP also relaxed the states that are stable or nearly so in a larger supercell, of 144 atoms whose images lie 12.5 Å apart, and corrected them likewise. That changed their energies by +0.04 eV at 0 and +0.02 eV at −1. DD-RSH-CAM wasn't run in that cell, and its energies at those charges are given the same changes.", "The defect seems to be neutral at every Fermi level, with no level found in the gap. No positive state was found to be stable in the gap. No negative state was found to be stable in the gap.", "Counting from the valence-band top, the study from r²SCAN's energies, in HSE06's gap of 1.6 eV, has (0/−1) at 0.24 eV. That puts (0/−1) 1.35 eV below HSE06's conduction-band bottom.", "At a charge of 0, with one unpaired electron, it has 4 Fe at 2.43 to 2.49 Å and 5 Si at 2.44 to 2.51 Å, where Si had 4 Fe at 2.31 to 2.41 Å and 5 Si at 2.43 to 2.59 Å.", "The defect's own relaxation in DD-RSH-CAM gained 1.52 eV at 0 and 0.01 eV at −1. At a charge of 0 a carrier has a wide orbital, which in so small a cell gains up to 0.10 eV too much by exchange with itself, so it may be bound that much less.", "At a charge of 0 the host's own atoms have taken moments in the hybrid, which the runs without spin lack. That can make it far too stable, so these levels and energies can't be trusted.", "The levels on the other site are only for information, and are from r²SCAN's energies in the first supercell, counted from HSE06's valence-band top. On Si2 it costs as much in mid-gap, and has (0/−1) at 0.29 eV.", "In our runs such a defect very seldom keeps an odd electron at every Fermi level, so another stable charge and its level may well have been missed. Only the nearest neighbours are listed, so longer bonds may be left out. An element's sites are numbered in the order in which the structure lists them."]}, "run_times": {"this_property": ["Our DFT code, r²SCAN DFPT permittivity and Born charges with their ground state (24 atoms, 72 k-points, further k-points of its own for the field's response): 58 s on 16 vCPUs (AMD EPYC).", "Our DFT code, RPA@r²SCAN dielectric matrix at one q-point with its ground state (24 atoms, 2 k-points, 1,223 empty bands, 150 eV screening cutoff): 47 s on 16 vCPUs (AMD EPYC).", "Our DFT code, DD-RSH-CAM single point (24 atoms, 64 k-points): 4.8 min on 16 vCPUs (AMD EPYC).", "Our DFT code, DD-RSH-CAM's screened stand-in single point with band energies (24 atoms, 64 k-points, bands at 4 k-points): 4.9 min on 16 vCPUs (AMD EPYC).", "Our DFT code, r²SCAN single point (24 atoms, 36 k-points): 13 s on 4 vCPUs (AMD EPYC).", "Our DFT code, HSE06 single point with band energies (24 atoms, 64 k-points, bands at 4 k-points): 3.9 min on 16 vCPUs (AMD EPYC).", "Our DFT code, r²SCAN single point with band energies (24 atoms, 64 k-points, bands at 4 k-points): 18 s on 4 vCPUs (AMD EPYC).", "Our DFT code, r²SCAN DFPT Γ-point phonons, permittivity and Born charges with their ground state (24 atoms, 72 k-points, further k-points of its own for the field's response): 91 s on 16 vCPUs (AMD EPYC).", "pydefect, finite-size charge corrections, 30 runs: 2 to 5 s each on 4 vCPUs, summing to 82 s.", "Its runs, timed or not, include those on the perfect crystal, and the semilocal search for the defect's structures."]}}